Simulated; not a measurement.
{"formula": "Rb2S3", "space_group": "Cmc2_1", "property": "large polarons", "method": {"name": "r²SCAN+rVV10, by Fröhlich's model and Feynman's solution of it, from the band masses, the Born charges and the vibrations at Γ, with the response to a field in r²SCAN", "program": "dft", "known_error": "In our tests on six simple semiconductors and halides, the electrons' coupling lay within 20% of the value that follows from measurements in five (listed by Devreese, arXiv:cond-mat/0004497) and was half of it in CuCl (whose measured phonon we took from memory), and holes, edges of d or f bands and compounds of Pb, Bi or Po weren't tested."}, "notes": ["Masses are in electron masses, at the polar phonons' energy from each band edge, and α is the Fröhlich coupling. The model leaves out short-range forces, which can trap a carrier whatever its α.", "Here k is in the reciprocal vectors of the cell that is given.", "The remaining notes are on the crystal's structure and ground state.", "The gap in r²SCAN+rVV10 is typically 20 to 30% too narrow, by our tests."], "caution": "The crystal's structure or ground state is in some doubt; see the notes after the results.", "structure": {"cell": {"a": 7.449, "b": 10.387, "c": 7.616}, "sites": [["Rb", "4a", 0, 0.0733, 0], ["Rb", "4a", 0, 0.3957, 0.2258], ["S", "4a", 0, 0.2949, 0.6869], ["S", "8b", 0.2248, 0.3383, 0.8406]], "relaxed_in": "r²SCAN+rVV10", "starting_structure": "a measured one from the Crystallography Open Database"}, "values": {"electron_frohlich_coupling": 2.78, "electron_polaron_binding_meV": 55, "electron_polaron_mass_m_e": 1.3, "hole_frohlich_coupling": 5.7, "hole_polaron_binding_meV": null, "hole_polaron_mass_m_e": null, "mean_longitudinal_polar_phonon_meV": 19}, "ground_state": {"method": "r²SCAN+rVV10", "program": "dft", "energy_above_hull_meV_per_atom": 0, "magnetic_order": "none"}, "notes_on_the_results": {"notes": ["ε∞ is 3.66 and ε₀ is 6.33, and 1/ε∞ − 1/ε₀, as a mean over directions, is 0.116. The longitudinal polar modes that screen most lie between 11 and 30 meV.", "Electrons, at the zone-boundary point k = (0, 1, 0): the conductivity mass is 0.61, and α uses ⟨√m⟩² = 0.75. Summed over the polar modes, α is 2.78, and with a mean phonon of 19 meV the length √(ħ/2mω) is 16.4 Å. The polaron is bound by 54.7 meV, and its mass is 1.3. With the band's anisotropy, the coupling is taken to add to the polaron's mass as α = 3.45 would in a round band. By direction and band, the masses run from about 0.32 to 3.4 or more, so one mass stands for them only roughly.", "Holes, at a point near k = (0.64, 0, 0): the conductivity mass is 3.0, and α uses ⟨√m⟩² = 3.2. Summed over the polar modes, α is 5.70, and with a mean phonon of 19 meV the length √(ħ/2mω) is 8.0 Å. The polaron is bound by 119 meV, and its mass is 23. By direction and band, the masses run from about 2.2 to 7.4 or more, so one mass stands for them only roughly. The polaron's binding and mass count as no value, since so strongly coupled a carrier may well trap itself and hop, which a large polaron's model doesn't describe. Another valley at a point near k = (0, 0, 0.4), 0.15 eV further from the gap, is left out.", "The remaining notes are on the crystal's structure and ground state.", "Learned potentials relaxed some other structures of this formula and put them higher, and DFT didn't calculate them, so one may still be lower."]}, "run_times": {"this_property": ["r²SCAN+rVV10 finite-difference Γ-point phonons with their ground state (10 atoms, 60 k-points): 2.4 min on 4 vCPUs (Intel Xeon 6975P-C).", "r²SCAN DFPT permittivity and Born charges with their ground state (10 atoms, 60 k-points, further k-points of its own for the field's response): 21 s on 16 vCPUs (AMD EPYC).", "r²SCAN+rVV10 single point with band energies, 2 runs (10 atoms, 36 k-points): 9 s (bands at 56 k-points) and 9 s (bands at 98 k-points) on 16 vCPUs (AMD EPYC).", "r²SCAN+rVV10 single point with band energies, 3 runs (10 atoms, 36 k-points): from 8 s (bands at 4 k-points) to 9 s (bands at 7 k-points) on 4 vCPUs (AMD EPYC), summing to 26 s.", "Together these used 22 vCPU-minutes."]}}